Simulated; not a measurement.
{"formula": "La2Ti2O7", "space_group": "P2_1", "property": "point defect", "of": {"defect": "interstitial H"}, "method": {"name": "HSE06 supercell at one k-point, with the atoms relaxed from where r²SCAN left them after a search in PBEsol, and corrected for its size, with r²SCAN's changes of energy in a larger supercell of 176 atoms", "program": "VASP 6.6.1, with our DFT code for the band gap and the permittivities, and pydefect 0.10.1 for the correction", "known_error": "Hydrogen's levels were 0.09 eV from measured ones on average in eight semiconductors, though in wide gaps it came out deep where a shallow state is also seen; those tests had no larger supercell and no relaxation in the hybrid."}, "notes": ["Charges from +1 to −1 were calculated, in a supercell of 88 atoms whose images lie 9.6 Å apart. There, at one mean-value k-point, away from Γ, VASP relaxed 47 defect structures with PBEsol, and then, with r²SCAN, the best at each charge that the defect held. A relaxation stops, often at its first step in the second functional, once it is predicted to gain under 4 meV more in the first or 8 meV in the second, and that gain is counted. One that runs out of steps may have up to 50 meV left. The size correction (after Kumagai and Oba) uses a static permittivity of 39 to 93 by axis.", "Only its likeliest places were calculated, so a lower one may have been missed. Only the nearest neighbours are listed, so longer bonds may be left out.", "The remaining notes are on the crystal's structure and ground state.", "In a wide-gap oxide of Ti, V, Nb, Ta, Mo or W, the gap in r²SCAN is typically 0 to 15% below the measured edge of absorption, by our tests."], "caution": "Some of these results are doubtful; see the notes after them.", "values": {"host_band_gap_eV": 4.56, "stable_charges": [1, 0, -1], "transition_levels": [{"charges": "+1/0", "above_valence_band_eV": 4.04, "below_conduction_band_eV": 0.52}, {"charges": "0/-1", "above_valence_band_eV": 4.11, "below_conduction_band_eV": 0.46}], "capture_of_a_carrier": {"charge_before": 0, "captures": "hole", "zero_phonon_line_eV": 4.04, "relaxation_energy_eV": 0.97, "mean_phonon_energy_meV": 84, "huang_rhys_factor": 11.5, "classical_barrier_to_nonradiative_capture_eV": 2.44, "emission_peak_if_radiative_eV": 3.07, "emission_width_at_300_K_eV": 0.7}}, "structure": {"cell": {"a": 7.784, "b": 5.564, "c": 13.078, "beta": 98.57}, "sites": [["La", "2a", 0.1474, 0, 0.0819], ["La", "2a", 0.2267, 0.5906, 0.4026], ["La", "2a", 0.2792, 0.0963, 0.6148], ["La", "2a", 0.3505, 0.5429, 0.8894], ["Ti", "2a", 0.0318, 0.5845, 0.6193], ["Ti", "2a", 0.0775, 0.0533, 0.8225], ["Ti", "2a", 0.4168, 0.5491, 0.1741], ["Ti", "2a", 0.4726, 0.0858, 0.379], ["O", "2a", 0.0334, 0.3308, 0.5178], ["O", "2a", 0.0297, 0.8959, 0.686], ["O", "2a", 0.0864, 0.7929, 0.9076], ["O", "2a", 0.1033, 0.3861, 0.7266], ["O", "2a", 0.1216, 0.2734, 0.9303], ["O", "2a", 0.1741, 0.6319, 0.1952], ["O", "2a", 0.2233, 0.0508, 0.3924], ["O", "2a", 0.2733, 0.6612, 0.5932], ["O", "2a", 0.3274, 0.0217, 0.8084], ["O", "2a", 0.3834, 0.2782, 0.1028], ["O", "2a", 0.4033, 0.7633, 0.0611], ["O", "2a", 0.4381, 0.4001, 0.3154], ["O", "2a", 0.476, 0.3302, 0.5197], ["O", "2a", 0.4897, 0.8919, 0.2704]], "relaxed_in": "r²SCAN", "starting_structure": "a measured one from the Crystallography Open Database"}, "ground_state": {"method": "r²SCAN", "program": "our DFT code", "energy_above_hull_meV_per_atom": 0, "magnetic_order": "none"}, "notes_on_the_results": {"notes": ["VASP then relaxed the perfect cell and four of the defect's structures in HSE06, on the same lattice. The perfect cell's atoms moved by up to 0.04 Å, which gained 0.10 eV, and the defect's structures were given the same moves beforehand. The valence-band top is the perfect cell's highest level, moved by r²SCAN's step from its k-point to the true top. The gap of 4.56 eV is HSE06's by our DFT code on r²SCAN's structure, plus the 0.08 eV by which relaxing widened it at the cell's k-point.", "With r²SCAN, VASP also relaxed the states that are stable or nearly so in a larger supercell, of 176 atoms whose images lie 13.6 Å apart, and corrected them likewise. That changed their energies by 0.00 eV at +1, −0.01 eV at 0 and 0.00 eV at −1. HSE06 wasn't run in that cell, and its energies at those charges are given the same changes.", "As the Fermi level rises through the gap, the defect's charge goes from +1 to 0, then −1. (+1/0) lies 4.04 eV above the valence-band top and 0.52 eV below the conduction-band bottom. (0/−1) lies 4.11 eV above the valence-band top and 0.46 eV below the conduction-band bottom.", "Counting from the valence-band top, the study from r²SCAN's energies, in HSE06's gap of 4.48 eV on r²SCAN's structure, has (+1/−1) at 4.00 eV.", "At a charge of +1, it has 1 O at 0.99 Å. At a charge of 0, with one unpaired electron and 83% of the atoms' spin on one Ti, it has 1 O at 0.99 Å. At a charge of −1, it has 1 Ti at 1.76 Å and 1 La at 2.23 Å.", "The defect's own relaxation in HSE06 gained 0.04 eV at +1, 0.04 eV at 0 and 0.02 eV at −1.", "From H₂ gas at 1000 K and 1 bar, whatever else that would form, H⁺ costs −2.35 eV with the Fermi level at the valence-band top.", "At a charge of 0 the defect can capture a hole from the valence-band top, which frees 4.04 eV. The atoms then move, by 2.4 amu^½ Å in mass-weighted distance, and give 0.97 eV to phonons, so the emission peaks at 3.07 eV. Of that relaxation, 0.27 eV is the correction for the cell's size, mostly for the ions' polarisation beyond it. The motion and its forces are only those within the cell. By the forces that set off that motion, the phonons' mean energy is 84 meV, and so the Huang–Rhys factor is 12. That makes the band 0.67 eV wide at half its height in the cold, and 0.70 eV at 300 K. The two states' parabolas cross 2.4 eV up, which is the classical barrier to capture without light. Any error in HSE06's gap passes into these energies. Stiff modes rule the phonons' mean energy, so the Huang–Rhys factor is a lower bound. In our one test, HSE06 put the emission of C in GaN 0.6 eV too low.", "The charge 0 is stable by only 0.04 eV, which is within this method's error, so it may not be stable at all. In such a compound of Ti, HSE06's gap may be too wide as well as too narrow, and the levels' depths err with it."]}, "run_times": {"this_property": ["Our DFT code, r²SCAN single point (44 atoms, 18 k-points): 28 s on 4 vCPUs (Intel Xeon 6975P-C).", "Our DFT code, HSE06 single point with band energies (44 atoms, 12 k-points, bands at 7 k-points): 14 min on 16 vCPUs (AMD EPYC).", "Our DFT code, r²SCAN single point with band energies (44 atoms, 36 k-points, bands at 4 k-points): 53 s on 4 vCPUs (AMD EPYC 9R45).", "Our DFT code, r²SCAN DFPT Γ-point phonons, permittivity and Born charges with their ground state (44 atoms, 18 k-points, further k-points of its own for the field's response): 3.8 min on 16 vCPUs (AMD EPYC).", "Our DFT code, r²SCAN DFPT Γ-point phonons with their ground state (44 atoms, 72 k-points): 27 min on 16 vCPUs (AMD EPYC).", "pydefect, finite-size charge corrections, 61 runs: 2 to 7 s each on 4 vCPUs, summing to 2.6 min.", "Its runs, timed or not, include those on the perfect crystal, and the semilocal search for the defect's structures."]}}